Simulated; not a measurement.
{"formula": "SnGe", "space_group": "F-43m", "property": "core-level binding energy in X-ray photoemission", "of": {"line": "Sn 3d5/2"}, "method": {"name": "HSE06 without the valence electrons' spin–orbit coupling, with a core electron taken out of one atom in a supercell of 32 atoms, and the valence electrons relaxed (ΔSCF)", "program": "The DFT code for the core holes in HSE06, with its own PAW data, and the DFT code for the rest", "known_error": "In our tests without moments, this calculation in HSE06 put 15 measured lines of elements past Ti too low by 0.4 to 2.8 eV, so only differences between one element's crystals should be set against measurements. None of those tests took the electron out of a crystal that is treated as having no gap, as is done here."}, "notes": ["The energies are the calculation's own, with no measured line to set their scale. In the supercell, the DFT code's search for a lower state of the electrons was off. Satellites, vibrations and surfaces are left out.", "The remaining notes are on the crystal's structure and ground state.", "r²SCAN puts grey tin, the reference for Sn, about 0.1 eV per atom too far below white tin, the metal (against the real difference in Mehl et al., arXiv:2010.07168). So a metal's formation energy can be about 0.1 eV too high for each Sn atom, as our fit to measured intermetallics also finds, with a wide scatter. That changes its energy above the hull only where elemental Sn is a competing phase."], "caution": "The crystal's structure or ground state is in some doubt; see the notes after the results.", "structure": {"cell": {"a": 6.129}, "sites": [["Sn", "4a", 0, 0, 0], ["Ge", "4c", 0.25, 0.25, 0.25]], "relaxed_in": "r²SCAN", "starting_structure": "a calculated one from the Alexandria database"}, "values": {"binding_energy_from_the_fermi_level_eV": 482.58, "counted_from": "the Fermi level"}, "ground_state": {"method": "r²SCAN", "program": "dft", "energy_above_hull_meV_per_atom": 30, "magnetic_order": "none"}, "notes_on_the_results": {"notes": ["The same calculation in plain r²SCAN gives 485.19 eV. Part of that difference is the core's own, and alike in all of the element's crystals.", "In rigid bands the hole's electron would lie 0.69 eV above the Fermi level on average, so it was taken out of the supercell. The charged supercell's potential is aligned by the far atoms, with no other correction for its images. The crystal may not screen that charge fully, which would leave the energy a little too low. We haven't tested the supercell's size in HSE06.", "The DFT code warns that the energy may depend on the supercell's size.", "The remaining notes are on the crystal's structure and ground state.", "Only estimates put some other structures of this formula higher, so one may still be lower. They rest partly on a stored DFT result in the DFT code's r²SCAN+rVV10, shifted by a fit to the scale of the DFT code's r²SCAN, and partly on a structure that a learned potential relaxed, and DFT didn't.", "The ground state's bands, in r²SCAN, touch or overlap only slightly, and that functional can close a real gap."]}, "run_times": {"this_property": ["HSE06 single point (2 atoms, 432 k-points): 11 s on 16 vCPUs (AMD EPYC).", "r²SCAN single point (2 atoms, 432 k-points): 5 s on 4 vCPUs (AMD EPYC).", "HSE06 ΔSCF core-level binding energy from a ground state and a spin-polarised core-hole run (32 atoms, 3×3×3 k-mesh): 4.5 min on 16 vCPUs (Intel Xeon).", "r²SCAN ΔSCF core-level binding energy from a ground state and a spin-polarised core-hole run (32 atoms, 3×3×3 k-mesh): 45 s on 16 vCPUs (Intel Xeon).", "Together these used 88 vCPU-minutes."]}}